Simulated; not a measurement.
{"formula": "V4Mn5Si", "space_group": "P4/mmm", "property": "orbital make-up of the electronic states", "method": {"name": "r²SCAN, with Löwdin's projections of the states", "program": "our DFT code", "known_error": "In our tests on 61 crystals, our DFT code and VASP agreed within 0.05 eV on a centre and 1 point on a share nine times in ten, but another choice of orbitals often changes a share by 10 to 60% of itself, and typically moves a centre by 0.1 eV, or by 0.3 for an early metal's d and 0.7 for a metal's p."}, "notes": ["Our DFT code projects the states on free atoms' orbitals, made orthogonal by Löwdin's method, and our own script averages over energy, so counts and shares are approximate.", "A shell's centre is the mean energy of the middle 80% of its filled states, over all its element's atoms, and its marks are the means around their 10% and 90% points. Its count includes its share of the bonds, so a formally empty shell has one too.", "Energies are from the Fermi level, and states are counted down to −12 eV, or −17 for V 3d and Si 3p. A shell may have gaps between its marks, so its centre is a mean and needn't be a level. Weight in a distant band can pull a mark far out, and the centre too.", "Densities of states are of both spins, and are converged to about 5%, except beside narrow peaks and in dips. Those at the Fermi level are averaged over about 0.1 eV, so beside a steep edge they take in its tail.", "The rest of the states lies in shells that aren't named, such as most elements' outer s, or in no orbital, as between the atoms. Most metals' empty p shells aren't projected on, so their neighbours' counts and shares take in part of that weight.", "The remaining notes are on the crystal's structure and ground state.", "r²SCAN can give a metal moments that are too large, or that the real one lacks, and can choose the wrong order.", "r²SCAN's large moments on V made several metals' volumes over 5% too large in our tests."], "values": {"filled_shells": {"V 3d": {"electrons_per_atom": 3.9, "centre_eV": -2.02, "lower_mark_eV": -3.8, "upper_mark_eV": -0.7}, "Mn 3d": {"electrons_per_atom": 5.8, "centre_eV": -2.6, "lower_mark_eV": -4.1, "upper_mark_eV": -1.1}, "Si 3p": {"electrons_per_atom": 3.1, "centre_eV": -4.63, "lower_mark_eV": -7.8, "upper_mark_eV": -1.6}}, "states_at_the_fermi_level_per_eV_per_atom": 0.38, "mean_states_per_eV_per_atom_in_ranges_from_the_fermi_level": {"−1.5 to 0 eV": 0.84, "−0.3 to 0 eV": 0.46, "0 to 0.3 eV": 0.41, "0 to 1.5 eV": 0.82}, "shares_at_the_fermi_level_percent": {"Mn 3d": 42, "V 3d": 31, "Si 3p": 5, "the rest": 22}, "states_at_the_fermi_level_per_eV_per_atom_of_its_element": {"V 3d": 0.3, "Mn 3d": 0.32, "Si 3p": 0.18}}, "structure": {"cell": {"a": 3.032, "c": 14.235}, "sites": [["V", "2g", 0, 0, 0.1043], ["V", "2g", 0, 0, 0.3122], ["Mn", "1c", 0.5, 0.5, 0], ["Mn", "2h", 0.5, 0.5, 0.2056], ["Mn", "2h", 0.5, 0.5, 0.4085], ["Si", "1b", 0, 0, 0.5]], "relaxed_in": "r²SCAN", "starting_structure": "a calculated one from the Alexandria database"}, "ground_state": {"method": "r²SCAN", "program": "our DFT code", "energy_above_hull_meV_per_atom": 58, "magnetic_order": "ferrimagnetic"}, "notes_on_the_results": {"notes": ["Within 1.5 eV of the Fermi level the density of states, per eV and atom and averaged over about 0.1 eV, is highest (1.41) at the upper end of that range. Within 1.5 eV of the Fermi level it is lowest (0.38) at +0.05 eV."]}, "run_times": {"this_property": ["Our DFT code, r²SCAN single point with density of states (10 atoms, 432 k-points, 2,420-point k-mesh for the density of states, spin-polarised): 43 s on 16 vCPUs (AMD EPYC)."]}}